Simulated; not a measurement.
{"property": "capture of carriers at a defect's level", "host": "α-quartz SiO₂", "formula": "SiO2", "space_group": "P3_221", "defect": "C on a site of O next to Ge on a site of Si", "symbol": "C_O–Ge_Si", "level": "(-1/-2)", "series": ["Capture at the levels of C_O–Ge_Si in α-quartz SiO₂", "Capture at the (-1/-2) level of C_O in α-quartz SiO₂, alone and with a neighbouring defect", "Capture at the (-1/-2) level of Ge_Si in α-quartz SiO₂, alone and with a neighbouring defect"], "method": "Every value is calculated by DFT, and not measured, in our plane-wave PAW DFT code. Each is under its method's name: the screened hybrid HSE06; DD-r²SCAN, which is r²SCAN with a share of 1/ε∞ = 0.417 of unscreened exact exchange; the middle-range hybrid HISS; or plain r²SCAN, whose gap is too narrow. The cell has 144 sites, on r²SCAN's lattice, with one mean-value k-point and smooth cutoffs centred on 510 eV (HSE06 and HISS) and 540 eV (DD-r²SCAN and r²SCAN). Each charge's start came from a search of many sites, shapes and spins in r²SCAN and HSE06, on an earlier build. HSE06 relaxed those starts. To find two states that a downhill path joins, one charge's structure is then given the other charge and relaxed. Each method relaxed both states at those spins, and followed each along the line through the minima, with closed shells kept unpolarised. Lower electronic states were searched for at both minima's structures, and not at the other points. The points take a looser SCF tolerance than the default, which moved a test's energy by under 0.2 meV. Where the carrier leaves its orbital on the defect, the difference of the two curves is extended as a straight line. Levels have Kumagai and Oba's correction (Phys. Rev. B 89, 195205), and count from that method's own band edges. The ions beyond the cell are added, as a second vibration that a point charge displaces, to the relaxation energies, Huang–Rhys factors, light, barriers and cross-sections. Cross-sections follow Alkauskas, Yan and Van de Walle (Phys. Rev. B 90, 075202), on each method's anharmonic curves. All take HSE06's electron–phonon coupling with the bands within 26 meV of the edge, uncorrected for the cell's charge, and a point charge's Sommerfeld factor at HSE06's harmonic mean mass. That analysis is by our own code. There is no spin–orbit coupling, dispersion term, vibrational entropy or narrowing of the gap by vibrations.", "lab_check": {"result": "This kind missed most of the marks that were set before it was compared with measurements. Only its levels passed. The figures are HSE06's, mostly for Si, Ge and GaN, and no gate oxide or silicon nitride was checked.", "levels": "Passed in HSE06 and DD-r²SCAN, and missed in the other two. 55 of 57 were found, and missed by 0.13 eV on average (10% of the gap), and by up to 0.67. DD-r²SCAN's missed by 0.13, HISS's by 0.18 and r²SCAN's by 0.28. Differences within a host missed by 0.14 eV, which is 90% of their mean size, though those over 0.2 eV had the right sign in 93% of pairs. The only three in oxides (Ga₂O₃ and ZnO) were all about 0.4 eV too shallow (34 to 71% of their depth). HSE06's gaps of GaN and AlN are 8% too narrow, and the other hybrids' 5 to 16% too wide. Oxides' gaps may be further off.", "relaxation_energies": "Missed. 20 were too large by 0.17 eV on average (53% of the measured mean), as an offset and not a factor, and the other hybrids' were larger still. In GaN about 0.07 eV of that comes from how the measured ones are defined. Changes within a host were good to 28%, and those over 0.1 eV had the right sign in 96% of pairs. Ten phonon energies were 37% too low, largely as they leave out the ions beyond the cell.", "light": "Missed. All 16 energies were too low, by 0.45 eV on average (17%; DD-r²SCAN's missed by 12% and HISS's by 11%) and by up to 1.3 in ZnO, though changes over 0.2 eV within a host all had the right sign. Ten widths in GaN were within 11% on average, but their order was unreliable.", "cross_sections": "Missed badly. 30 of 44 got a value. The 16 that release under three times their relaxation energy were off by a median factor of 10, and by up to 10⁵. The other 14 were off by a median factor of about 6,000, and by up to 10¹⁰ or more, nearly all too low, as were all 7 at attractive centres.", "barriers": "Missed. The cross-sections' own had a value for only 11, which missed by 0.02 eV on average, or as much as their size. Of the 16 classical barriers on the curves, 8 were under 0.1 eV, and the rest were 0.12 to 2.3 eV. So a high barrier or a small cross-section here doesn't show that the real capture is slow."}, "known_error": "A random sample, of 69 levels of 25 defects, was repeated in HSE06 in a cell about twice as large, at one k-point. In gaps over 2 eV the levels moved by 0.3% of the gap on average, the relaxation energies by 1.5% of their mean and the barriers by 5% of theirs. In narrower gaps those were 1.3%, 7% and 27%, the last mostly in a few cases. Cross-sections typically moved under twofold, but at worst by over 10⁵ (in Ge). By the later, fuller set of those repeats, about one in nine distances between the minima, and one in seven Huang–Rhys factors, moved by 10% or more. Searching 26 crossings in all coordinates changed their barriers by about 20% of their mean, and lowered 5 by over 0.1 eV. In a small cell, VASP's HSE06 repeated 172 sums of the two relaxation energies to 0.3% of their mean in the wider gaps, and to 0.5% in the narrower. In one more it ended in another electronic state, and was 55% higher. A barrier that rests on an extended curve is rough. Searching 61 defects again, with three times the random moves, found a lower state at 7 of their 183 stable charges (4%).", "definitions": "Q is the mass-weighted distance along the straight line from the higher charge's minimum (x = 0) to the lower's (x = 1). A charge's relaxation energy is its energy at the other's structure above its own minimum. Its phonon energy is from the cell's curvature along Q about that minimum, and its Huang–Rhys factor counts the phonons in its relaxation. A barrier on the curves is the least classical energy at which the two states meet, with the carrier at its band's edge. Tunnelling or a crossing off the line can make a real activation energy far lower, and a repulsive centre's field adds to it. Marcus's is (released − λ)²/4λ, for the mean relaxation energy λ, where the two are within twofold. A capture is inverted if it releases more than the final charge's relaxation energy. Light's energies are vertical ones, between the level and that band's edge. They're given where they lie in the gap and both charges keep the carrier on the defect, and don't show that it glows. A width is at half height, for a Gaussian. It takes one vibration along the line for all those in the cell, and so is narrower than they would give wherever soft and stiff ones both take part. A cross-section is for direct capture by many phonons alone, into one final structure, and is the coefficient over √(3kT/m), with the density-of-states mass. It leaves out capture through excited or hydrogen-like states, other vibrations, Auger capture and light, so a real one can be far larger. The carrier is taken to be in its band, though many oxides trap holes by themselves. A host's atom between the sites, with an empty site beside it, has sometimes just swung aside by about 1 Å, with its bonds whole. A small v is a vacancy.", "notes_with_values_in_HSE06_unless_they_name_another_method": ["Some of these results are doubtful; see the notes after them."], "band_gap_eV": {"HSE06": 7.82, "DD-r²SCAN": 10.58, "HISS": 8.97, "r²SCAN": 6.61}, "level_above_valence_band_eV": {"HSE06": 5.66, "DD-r²SCAN": 7.73, "HISS": 6.59, "r²SCAN": 4.86}, "distance_between_the_minima_u½Å": {"HSE06": 7.92, "DD-r²SCAN": 8.31, "HISS": 8.16, "r²SCAN": 7.9}, "longest_move_of_an_atom_Å": {"HSE06": 1.26, "DD-r²SCAN": 1.3, "HISS": 1.28, "r²SCAN": 1.26}, "part_of_each_relaxation_energy_from_ions_beyond_the_cell_eV": 0.33, "states": [{"charge": -1, "net_spin_μB": 1, "structure_in_HSE06": "One C lies 0.50 Å from a 2-fold site of O, with 1 Si at 1.76 Å and 1 Ge at 1.82 Å. One Ge lies on a 4-fold site of Si, with 3 O at 1.76 to 1.78 Å and 1 C at 1.82 Å. Those two atoms are 1.82 Å apart.", "relaxation_energy_eV": {"HSE06": 1.92, "DD-r²SCAN": 2.14, "HISS": 2.05, "r²SCAN": 1.78}, "phonon_energy_meV": {"HSE06": 75, "DD-r²SCAN": 76, "HISS": 76, "r²SCAN": 75}, "Huang_Rhys_factor": {"HSE06": 24.0, "DD-r²SCAN": 26.0, "HISS": 25.0, "r²SCAN": 22.0}}, {"charge": -2, "net_spin_μB": 0, "structure_in_HSE06": "One Si lies between the sites, with 3 O at 1.62 to 1.64 Å and 1 C at 1.79 Å. One C lies 0.51 Å from a 2-fold site of O, with 2 Si at 1.75 to 1.79 Å and 1 Ge at 1.81 Å. One Ge lies on a 4-fold site of Si, with 3 O at 1.76 to 1.78 Å and 1 C at 1.81 Å. A 4-fold site of Si is empty, 1.34 Å from the Si, 3.13 Å from the C and 4.27 Å from the Ge.", "relaxation_energy_eV": {"HSE06": 1.99, "DD-r²SCAN": 2.01, "HISS": 2.06, "r²SCAN": 1.91}, "phonon_energy_meV": {"HSE06": 59, "DD-r²SCAN": 61, "HISS": 60, "r²SCAN": 59}, "Huang_Rhys_factor": {"HSE06": 31.0, "DD-r²SCAN": 30.0, "HISS": 31.0, "r²SCAN": 30.0}}], "electron_capture": {"reaction": "C_O–Ge_Si(-1) + e⁻ → C_O–Ge_Si(-2)", "centre": "repulsive", "energy_released_eV": {"HSE06": 2.16, "DD-r²SCAN": 2.85, "HISS": 2.38, "r²SCAN": 1.74}, "barrier_on_the_curves_eV": {"HSE06": 0.02, "HISS": 0.07, "r²SCAN": 0.02}, "Marcus's_barrier_eV": {"HSE06": 0.01, "DD-r²SCAN": 0.07, "HISS": 0.01, "r²SCAN": 0.0}, "emitted_light_eV": {"HSE06": 0.17, "DD-r²SCAN": 0.84, "HISS": 0.32}, "its_width_at_0_K_eV": {"DD-r²SCAN": 0.48}, "absorbed_light_that_frees_the_carrier_eV": {"HSE06": 4.08, "DD-r²SCAN": 4.99, "HISS": 4.44, "r²SCAN": 3.52}, "doubts_on_the_cross_section": "The coupling along the line is very weak, as it is where symmetry forbids it, so other vibrations, or a band just past the edge, may carry the capture. A point charge overstates the repulsion of so heavy or weakly screened a carrier.", "direct_multiphonon_cross_section_at_300_K_cm²": {"HSE06": 1.4e-20, "DD-r²SCAN": 4.7e-23, "HISS": 6.5e-21, "r²SCAN": 1.3e-20}, "its_range_among_the_hybrids_in_decades": 2.5, "in_HSE06": {"coupling_eV_per_u½Å": 0.0025, "coupling_taken_at": "C_O–Ge_Si(-2)", "Sommerfeld_factor_at_300_K": 3.5e-05, "coefficient_at_300_K_cm³_per_s": 2.4e-13, "cross_section_cm²": {"150 K": 6.1e-22, "450 K": 6.4e-20}, "its_activation_energy_near_300_K_eV": 0.1}}, "hole_capture": {"reaction": "C_O–Ge_Si(-2) + h⁺ → C_O–Ge_Si(-1)", "centre": "attractive", "energy_released_eV": {"HSE06": 5.66, "DD-r²SCAN": 7.73, "HISS": 6.59, "r²SCAN": 4.86}, "barrier_rests_on_an_extended_curve_in": "HSE06 and HISS", "barrier_on_the_curves_eV": {"HSE06": "over 2.5", "DD-r²SCAN": "over 2.5", "HISS": "over 2.5", "r²SCAN": "over 2.5"}, "Marcus's_barrier_eV": {"HSE06": 1.76, "DD-r²SCAN": "over 2.5", "HISS": 2.49, "r²SCAN": 1.24}, "emitted_light_eV": {"HSE06": 3.75, "DD-r²SCAN": 5.6, "HISS": 4.53, "r²SCAN": 3.09}, "its_width_at_0_K_eV": {"HSE06": 0.54, "DD-r²SCAN": 0.55, "HISS": 0.55, "r²SCAN": 0.52}, "absorbed_light_that_frees_the_carrier_eV": {"HSE06": 7.65, "DD-r²SCAN": 9.74, "HISS": 8.65}, "doubts_on_the_cross_section": "An attractive centre often captures much faster through its hydrogen-like states.", "direct_multiphonon_cross_section_at_300_K_cm²": {"HSE06": "under 1e-24", "DD-r²SCAN": "under 1e-24", "HISS": "under 1e-24", "r²SCAN": "under 1e-24"}, "in_HSE06": {"coupling_eV_per_u½Å": 0.0056, "coupling_taken_at": "C_O–Ge_Si(-1)", "Sommerfeld_factor_at_300_K": 130.0}}, "agreement_between_methods": {"the_level_lies": {"in the gap's upper half": "HSE06, DD-r²SCAN, HISS and r²SCAN"}, "the_lower_barrier_on_the_curves_is": {"the electron's": "HSE06, DD-r²SCAN, HISS and r²SCAN"}, "the_electron's_capture_is": {"inverted": "HSE06, DD-r²SCAN and HISS", "not inverted": "r²SCAN"}, "the_hole's_capture_is": {"inverted": "HSE06, DD-r²SCAN, HISS and r²SCAN"}, "range_of_λ_among_the_hybrids_as_percent_of_its_mean": 6}, "atoms_in_HSE06": {"orbital_that_takes_the_carrier": "By Löwdin's projections at x = 0.5 and one k-point, which can make like atoms differ, it has 74% on C1 (mostly p), 6% on Ge1 (mostly p) and 6% on Si1 (mostly p), and 0% on the half of the atoms that is furthest from the defect.", "bonds_and_near_distances_that_change_most_Å_from_-1_to_-2": ["Si2–O5 1.635 → 3.093", "Si2–C1 3.073 → 1.790", "Si3–O5 1.600 → 1.529", "Si3–O7 1.615 → 1.671", "Si3–O6 1.614 → 1.668", "Si3–O8 1.613 → 1.656"], "columns": "atom | place at x = 0, in Å from the defect's middle | move to x = 1, in Å | moments at x = 0 and 1, in μB | Bader charges likewise", "nearest_atoms": ["C1 | -0.25 0.85 -0.21 | -0.04 0.00 0.06 | 0.66 0.00 | -1.64 -2.43", "Ge1 | 0.25 -0.85 0.21 | -0.04 0.00 0.01 | 0.10 0.00 | 2.25 2.29", "Si1 | -1.30 1.14 -1.59 | 0.01 0.04 0.04 | 0.10 0.00 | 3.21 3.23", "O1 | 1.92 -0.91 0.77 | -0.06 0.04 0.07 | 0.01 0.00 | -1.53 -1.54", "O2 | 0.22 -2.16 -0.99 | 0.00 0.07 -0.04 | 0.00 0.00 | -1.53 -1.52", "O3 | -0.70 -1.58 1.53 | -0.03 -0.08 -0.03 | 0.02 0.00 | -1.52 -1.52", "Si2 | 0.19 3.00 1.94 | -0.11 -0.93 -0.85 | 0.00 0.00 | 3.35 3.24", "O4 | 1.69 2.80 1.39 | -0.06 -0.21 -0.20 | 0.00 0.00 | -1.68 -1.68", "O5 | 0.28 4.14 3.11 | -0.14 -0.06 0.34 | 0.00 0.00 | -1.68 -1.61", "Si3 | 1.22 5.24 3.79 | -0.10 -0.06 0.06 | 0.00 0.00 | 3.35 3.30", "O6 | 2.19 5.89 2.68 | -0.07 -0.07 0.00 | 0.00 0.00 | -1.68 -1.68", "O7 | 2.13 4.60 4.95 | 0.08 0.13 0.07 | 0.00 0.00 | -1.68 -1.68", "O8 | 0.30 6.38 4.46 | 0.11 0.15 0.00 | 0.00 0.00 | -1.68 -1.69"]}, "curves_in_HSE06": {"columns": "x | Q in u½Å | the cell's energy in eV above its own minimum, of C_O–Ge_Si(-1) | of C_O–Ge_Si(-2). Brackets mark a point that the curve leaves out, as one charge's electrons are changing their state there or before it, and a dash one that wasn't obtained.", "points": ["-0.21 | -1.65 | 2.661 | 4.612", "-0.16 | -1.31 | 1.446 | 3.346", "-0.12 | -0.93 | 0.628 | 2.466", "-0.08 | -0.65 | 0.277 | 2.065", "0.00 | 0.00 | 0.000 | 1.660", "0.10 | 0.79 | 0.243 | 1.716", "0.20 | 1.58 | 0.729 | 1.977", "0.30 | 2.38 | 1.212 | 2.198", "0.40 | 3.17 | 1.559 | 2.249", "0.50 | 3.96 | 1.714 | 2.080", "0.60 | 4.75 | 1.683 | 1.707", "0.70 | 5.54 | 1.532 | 1.195", "0.80 | 6.33 | 1.368 | 0.647", "0.90 | 7.13 | 1.329 | 0.195", "1.00 | 7.92 | 1.585 | 0.000", "1.09 | 8.62 | 2.190 | 0.216", "1.14 | 9.06 | 2.815 | 0.633", "1.21 | 9.55 | (3.818) | 1.441", "1.26 | 10.01 | – | 2.650"]}, "host_crystal": {"primitive_cell_Å": ["4.9192 0.0000 0.0000", "-2.4596 4.2602 0.0000", "0.0000 0.0000 5.4160"], "supercell_matrix": [[-2, 1, 0], [-2, -3, 0], [2, 1, 2]], "nearest_image_Å": 13, "means_over_directions_in_r²SCAN": {"optical_permittivity": 2.4, "static_permittivity": 4.5, "mean_longitudinal_optical_phonon_meV": 124}, "masses_of_one_band_and_valley_in_HSE06": {"electron": {"density_of_states": 0.49, "harmonic_mean": 0.49}, "hole": {"density_of_states": 4.2, "harmonic_mean": 3.0}}}, "notes_on_the_results": {"notes_with_values_in_HSE06_unless_they_name_another_method": ["In HSE06, DD-r²SCAN, HISS and r²SCAN a curve has a hump between the minima, so the straight line is a poor path, and its barriers, phonon energies and cross-sections may be far off.", "In r²SCAN the bound on the hole's barrier holds only on this straight line. Two parabolas with the mean relaxation energy would cross at under half that height, so a bent path may be far lower.", "A level that involves a strongly relaxed state can depend on the cell. "]}, "run_times": ["HSE06 relaxation and search for lower electronic states in our DFT code, 3 runs (144 atoms): 17 to 35 s each on one H100.", "HSE06 in our DFT code: both charges' relaxations, the points of both curves, and the searches for lower electronic states (144 atoms): 167 s on one H100.", "HSE06 relaxation of the perfect supercell, and band edges in the primitive cell, in our DFT code (144 atoms): 15 s on one H200.", "HSE06 electron–phonon couplings with the band edges in our DFT code (144 atoms): 112 s on one H100.", "DD-r²SCAN in our DFT code: both charges' relaxations, the points of both curves, and the searches for lower electronic states (144 atoms): 277 s on one H100.", "DD-r²SCAN relaxation of the perfect supercell, and band edges in the primitive cell, in our DFT code (144 atoms): 14 s on one H200.", "HISS in our DFT code: both charges' relaxations, the points of both curves, and the searches for lower electronic states (144 atoms): 261 s on one H100.", "HISS relaxation of the perfect supercell, and band edges in the primitive cell, in our DFT code (144 atoms): 24 s on one H200.", "r²SCAN in our DFT code: both charges' relaxations, the points of both curves, and the searches for lower electronic states (144 atoms): 775 s on 32 vCPUs (AMD EPYC 9755).", "r²SCAN relaxation of the perfect supercell, and band edges in the primitive cell, in our DFT code (144 atoms): 10 s on 32 vCPUs (AMD EPYC)."]}